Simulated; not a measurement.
{"formula": "Y2ZnGa3", "space_group": "Imm2", "property": "plasma frequency and Fermi velocity", "method": {"name": "r²SCAN", "program": "The DFT code and BoltzTraP2 26.3.1", "known_error": "In our tests on 28 metals, its plasma frequencies missed the measured ones by 13% in the median and were mostly too high, most of all in the magnets Fe and FeSn, at 1.7 and 2.6 times the measured."}, "notes": ["BoltzTraP2 interpolated the bands from 698 irreducible k-points. The sums over the Fermi surface are at 300 K, without spin–orbit coupling. The plasma frequency is Drude's, unscreened. All electrons are taken to have one mean free path λ, which isn't calculated. Correlations that make electrons heavier are left out."], "values": {"plasma_frequency_eV": 4.58, "rms_fermi_velocity_1e5_m_per_s": 5.69, "resistivity_times_mean_free_path_1e-16_ohm_m2": 14.3, "lowest_plasma_frequency_eV": 4.38, "highest_plasma_frequency_eV": 4.75, "resistivity_times_mean_free_path_along_best_axis_1e-16_ohm_m2": 12.4, "resistivity_times_mean_free_path_along_worst_axis_1e-16_ohm_m2": 16.2}, "structure": {"cell": {"a": 4.315, "b": 7.521, "c": 7.463}, "sites": [["Y", "4d", 0, 0.2495, 0], ["Zn", "2a", 0, 0, 0.3315], ["Ga", "2a", 0, 0, 0.6635], ["Ga", "2b", 0, 0.5, 0.3348], ["Ga", "2b", 0, 0.5, 0.6699]], "relaxed_in": "r²SCAN", "starting_structure": "a calculated one from the Alexandria database"}, "ground_state": {"method": "r²SCAN", "program": "dft", "energy_above_hull_meV_per_atom": 28, "magnetic_order": "none"}, "notes_on_the_results": {"notes": ["The plasma frequency is 4.75 eV along b, 4.59 along c and 4.38 along a, with a root mean square of 4.58. On their own k-mesh, these sums have 0.50 states per eV and atom at the Fermi level.", "The resistivity times λ is 12.4 × 10⁻¹⁶ Ω m² along b, 14.9 along c and 16.2 along a, with a harmonic mean of 14.3."]}, "run_times": {"this_property": ["r²SCAN single point with band energies (6 atoms, 360 k-points, bands at 106 k-points): 18 s on 4 vCPUs (AMD EPYC).", "r²SCAN single point with band energies, 4 runs (6 atoms, 360 k-points): from 11 s (bands at 320 k-points) to 21 s (bands at 698 k-points) on 16 vCPUs, summing to 58 s.", "BoltzTraP2, band interpolation and Boltzmann transport, 3 runs (6 atoms, 5 bands): from 6 s (317 irreducible k-points) to 8 s (698 irreducible k-points) on 4 vCPUs (Intel Xeon), summing to 21 s.", "Together these used 18 vCPU-minutes."]}}